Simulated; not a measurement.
{"formula": "MgTiO3", "space_group": "R3c", "property": "point defect", "of": {"defect": "Co on Mg's site"}, "method": {"name": "HSE06 supercell at one k-point, with the atoms held where r²SCAN left them after a search in PBEsol, and corrected for its size", "program": "VASP 6.6.1, with our DFT code for the band gap and the permittivities, and pydefect 0.10.1 for the correction", "known_error": "Twelve levels of V to Ni in five semiconductors, none an oxide or halide, lay 0.2 eV too near the valence band on average and up to 0.75."}, "notes": ["Charges from +3 to −1 were calculated, in a supercell of 80 atoms whose images lie 10.1 Å apart. There, at one mean-value k-point, away from Γ, VASP relaxed 21 defect structures with PBEsol, and then, with r²SCAN, the best at each charge that the defect held. A relaxation stops, often at its first step in the second functional, once it is predicted to gain under 4 meV more in the first or 8 meV in the second, and that gain is counted. One that runs out of steps may have up to 50 meV left. The size correction (after Kumagai and Oba) uses a static permittivity of 17 to 24 by axis.", "Only the nearest neighbours are listed, so longer bonds may be left out.", "In such a compound of Ti, HSE06's gap may be too wide as well as too narrow, and the levels' depths err with it.", "The remaining notes are on the crystal's structure and ground state.", "In a wide-gap oxide of Ti, V, Nb, Ta, Mo or W, the gap in r²SCAN is typically 0 to 15% below the measured edge of absorption, by our tests."], "caution": "Some of these results are doubtful; see the notes after them.", "values": {"host_band_gap_eV": 5.11, "stable_charges": [3, 2, 1, 0, -1], "transition_levels": [{"charges": "+3/+2", "above_valence_band_eV": 0.12, "below_conduction_band_eV": 4.99}, {"charges": "+2/+1", "above_valence_band_eV": 0.98, "below_conduction_band_eV": 4.13}, {"charges": "+1/0", "above_valence_band_eV": 1.91, "below_conduction_band_eV": 3.2}, {"charges": "0/-1", "above_valence_band_eV": 4.67, "below_conduction_band_eV": 0.44}]}, "structure": {"cell": {"a": 5.069, "c": 13.74}, "sites": [["Mg", "6a", 0, 0, 0], ["Ti", "6a", 0, 0, 0.2141], ["O", "18b", 0.0426, 0.3465, 0.2735]], "relaxed_in": "r²SCAN", "starting_structure": "a calculated one from the Materials Cloud three-dimensional crystals database, as copied in the data set Massive Atomic Diversity"}, "ground_state": {"method": "r²SCAN", "program": "our DFT code", "energy_above_hull_meV_per_atom": 21, "magnetic_order": "none"}, "notes_on_the_results": {"notes": ["VASP then ran HSE06 on five of the defect's structures and on the perfect cell, with the atoms held. Those are the states that were stable in r²SCAN or might become so, and the hybrid hasn't tested any other charge. The valence-band top is the perfect cell's highest level, moved by r²SCAN's step from its k-point to the true top, and the gap of 5.1 eV is HSE06's by our DFT code.", "As the Fermi level rises through the gap, the defect's charge goes from +3 to +2, then +1, then 0, then −1. (+3/+2) lies 0.12 eV above the valence-band top and 4.99 eV below the conduction-band bottom. (+2/+1) lies 0.98 eV above the valence-band top and 4.13 eV below the conduction-band bottom. (+1/0) lies 1.91 eV above the valence-band top and 3.20 eV below the conduction-band bottom. (0/−1) lies 4.67 eV above the valence-band top and 0.44 eV below the conduction-band bottom.", "Counting from the valence-band top, the study from r²SCAN's energies, in the same gap, has (+3/+2) at 0.79 eV; (+2/+1) at 1.42 eV; (+1/0) at 2.54 eV; (0/−1) at 4.07 eV.", "At a charge of +1, it has 6 O at 1.93 to 1.98 Å, where Mg had 6 O at 2.05 to 2.14 Å. At a charge of 0, with three unpaired electrons and 92% of the atoms' spin on one Co, it has 6 O at 2.04 to 2.15 Å, where Mg had 6 O at 2.05 to 2.14 Å. At a charge of +2, with one unpaired electron and 86% of the atoms' spin on one Co, it has 6 O at 1.92 Å, where Mg had 6 O at 2.05 to 2.14 Å. At a charge of −1, with two unpaired electrons and 75% of the atoms' spin on one Co, it has 6 O at 2.12 Å, where Mg had 6 O at 2.05 to 2.14 Å. At a charge of +3, with two unpaired electrons and 61% of the atoms' spin on one Co, it has 6 O at 1.83 to 1.92 Å, where Mg had 6 O at 2.05 to 2.14 Å.", "At a charge of +3, HSE06 leaves a force of 1.4 eV/Å, net of any in the perfect cell, on an atom, so that state might gain up to some tenths of an eV by relaxing.", "Where Co has a partly filled d or f shell, its levels are less sure, since its structures and spins are r²SCAN's, and a hybrid too can misplace such a shell. That near the valence-band top, and at so high a charge, (+3/+2) may not lie in the gap at all, given the error of the correction for the cell's size.", "The remaining notes are on the crystal's structure and ground state.", "The crystal lies 21 meV per atom above another structure of this formula, a measured one (COD 9003758) in space group R-3."]}, "run_times": {"this_property": ["Our DFT code, r²SCAN single point (10 atoms, 108 k-points): 6 s on 4 vCPUs (AMD EPYC).", "Our DFT code, HSE06 single point with band energies (10 atoms, 4×4×4 k-mesh, bands at 4 k-points): 18 s on 16 vCPUs (AMD EPYC).", "Our DFT code, r²SCAN single point with band energies (10 atoms, 6×6×6 k-mesh, bands at 4 k-points): 10 s on 4 vCPUs (AMD EPYC).", "Our DFT code, r²SCAN DFPT Γ-point phonons, permittivity and Born charges with their ground state (10 atoms, 108 k-points, further k-points of its own for the field's response): 14 s on 16 vCPUs (AMD EPYC).", "pydefect, finite-size charge corrections, 28 runs: 1 to 4 s each on 4 vCPUs (AMD EPYC), summing to 74 s.", "Its runs, timed or not, include those on the perfect crystal, and the semilocal search for the defect's structures."]}}